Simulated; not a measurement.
{"formula": "TlPu2O6", "space_group": "P-31m", "property": "refractive index and optical absorption", "method": {"name": "r²SCAN by independent particles, moved to HSE06's gap, without excitons, local fields, phonons or spin–orbit coupling", "program": "dft", "known_error": "We have no test on magnets, and in our tests on 54 other crystals with direct gaps over 1.2 eV, it missed the refractive index measured below the gap by 3% on average."}, "notes": ["Spin–orbit coupling, which is left out, splits a partly filled f shell, and may change the gap and this spectrum markedly.", "The onsets share the error of HSE06's gap. We have no test on such magnets, and in our tests on four magnetic dioxides of actinides HSE06 missed the measured gap by 0.3 eV on average.", "The remaining notes are on the crystal's structure and ground state.", "A partly filled 5f shell has several states in r²SCAN, and a calculation can end in one that is up to 0.1 eV per atom above the lowest, with another gap and another ranking of the magnetic orders.", "r²SCAN puts the filled 5f levels of plutonium too high and the empty ones too low, so the real gap may be much wider than r²SCAN's, as it was by 1.5 to 2 eV in our tests of three dioxides.", "r²SCAN can choose the wrong magnetic order, or give one to a crystal that really has none."], "caution": "Some of these results are doubtful; see the notes after them.", "values": {"refractive_index_at_long_wavelengths": 2.65, "electronic_permittivity": 7.03, "refractive_index_at_589_nm": 3.63, "refractive_index_at_589_nm_by_polarisation": {"across c": 4.06, "along c": 2.59}, "birefringence_at_long_wavelengths": 0.648, "birefringence_at_589_nm": 1.474, "abbe_number": null, "onset_of_direct_absorption_at_1_per_μm_eV": 1.98, "onset_above_band_gap_eV": 0.54, "onset_of_direct_absorption_at_10_per_μm_eV": 2.04, "direct_absorption_at_589_nm_per_μm": 20, "efficiency_of_an_ideal_solar_cell_0.5_μm_thick_by_direct_absorption_percent": 16.2}, "structure": {"cell": {"a": 5.823, "c": 4.503}, "sites": [["Tl", "1a", 0, 0, 0], ["Pu", "2d", "1/3", "2/3", 0.5], ["O", "6k", 0.3431, 0, 0.2681]], "relaxed_in": "r²SCAN", "starting_structure": "a calculated one from the Open Quantum Materials Database"}, "ground_state": {"method": "r²SCAN", "program": "dft", "energy_above_hull_meV_per_atom": 230, "magnetic_order": "ferromagnetic", "kind_of_order_is_decided_in_this_method": false}, "notes_on_the_results": {"notes": ["Every transition is moved up by 1.42 eV, which makes the least direct gap 1.86 eV, as in HSE06. The band gap in HSE06 is 1.44 eV, and without phonons nothing is absorbed between the two.", "The transition across r²SCAN's least direct gap, at Γ, is forbidden or nearly so: its Kane energy 2|p|²/m is under 0.01 eV. The first transition at that point whose mean Kane energy is 1 eV or more lies 2.53 eV higher.", "Up to 9 eV, the mean ε₂, smoothed by 0.1 eV, has peaks of 6.1 at 2.2 eV, 8.9 at 2.7 eV and 6.0 at 7.1 eV.", "Light of 589 nm lies above the direct gap, so the index there is the real part of a complex one, which we haven't tested and which can change fast with the wavelength. The mean index rises by 0.4311 from 656 to 486 nm, for an Abbe number of 6.0, which doesn't count, since the crystal absorbs at or near those wavelengths.", "Sunlight (AM1.5G) offers 31.2 mA/cm² above the band gap of 1.44 eV, of which a film 500 nm thick on a mirror, with no reflection at its front, absorbs 15.6 by direct transitions. With only the radiative loss of a perfect absorber with that gap, a film's efficiency would be 16.2%. With so indirect a gap a real film also absorbs with a phonon's help, as silicon does, and could be far more efficient. That is as uncertain as the absorption near the edge.", "The shift exceeds the gap that it corrects, so the strength of the absorption near the edge is uncertain. Where that absorption is strong, the index is uncertain too, even at long wavelengths. In a magnet one shift for all transitions is crude, and those within an ion's own shell, which colour many such crystals, are missing. Its magnetic order, with its orbitals, has less symmetry than the given structure, and so adds to any difference between polarisations. Domains, or warmth, would average that part out. With Tl and Pu, spin–orbit coupling could lower the edge by anything from almost nothing to about 1.2 eV, and no value from this spectrum is corrected for that. If p, d or f levels of Tl and Pu form a band edge, spin–orbit coupling mixes them, which can brighten a weak or forbidden transition, though not one that parity forbids. r²SCAN misplaces the f levels of Pu, so the transitions from or to them are unreliable.", "The remaining notes are on the crystal's structure and ground state.", "Started from a learned potential's guess instead, DFT relaxes the crystal into another form, with space group C2 and 18.57 Å³ per atom, which is 15 meV per atom lower, and which the energy above the hull doesn't count.", "The ground state's moments on plutonium are the spins alone, without the orbital moments that spin–orbit coupling brings. The real moments on plutonium, and their order, may be quite different, or they may vanish.", "The magnetic order is undecided, since an order that lay near or below parallel spins in rougher runs has no final run on this structure.", "The gap depends on the magnetic order: on the k-points of the final runs in r²SCAN, an order with opposed spins at +6.7 meV per Pu has a gap about 0.8 eV wider than the given order's.", "A distortion to a lower symmetry shifts atoms by up to 0.03 Å, which is averaged out in the structure that is given."]}, "run_times": {"this_property": ["HSE06 single point with band energies, 2 runs (9 atoms, 80 k-points, bands at 4 k-points, spin-polarised): 1.9 min each on 16 vCPUs.", "PBEsol+U single point, 2 runs (9 atoms, 24 k-points, spin-polarised): 4 to 8 s each on 4 vCPUs (AMD EPYC).", "PBEsol+U search for the lowest filling of the orbitals (9 atoms, 24 k-points, spin-polarised, light settings): 21 s on 4 vCPUs (AMD EPYC).", "r²SCAN single point with independent-particle optics, stopped by an error (9 atoms, 175 k-points, 53 empty bands, spin-polarised): 29 s on 16 vCPUs (Intel Xeon).", "r²SCAN single point with independent-particle optics, 2 runs (9 atoms, 175 k-points, spin-polarised): 64 s (1 k-point for the optics, 36 empty bands) and 7.1 min (53 empty bands, k·p interpolation between the k-points) on 4 vCPUs (AMD EPYC).", "Together these used 1.7 vCPU-hours."]}}